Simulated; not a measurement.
{"property": "core-level binding energies and their shifts (XPS)", "surface": "Si₀.₅Ge₀.₅(100)-(2×1), with one Cl on each dimer atom", "species": "O2 (oxygen), adsorbed whole. 2 of its O are each bonded to 1 Si of the surface. Within the slab 1 Ge–Si bond opened and 1 Ge–Cl bond formed.", "structure_from": "r²SCAN+rVV10 in our DFT code relaxed it, after a search with a learned potential. It's the lowest structure found in which the adsorbate stays whole, but the search also met a lower product of a reaction. In that functional it lies at -0.77 eV from the clean slab and the free adsorbate.", "series": ["Core levels after adsorption of light diatomic gases on Si₀.₅Ge₀.₅(100)-(2×1), with one Cl on each dimer atom, changing the molecule", "Core levels after adsorption of oxidants on Si₀.₅Ge₀.₅(100)-(2×1), with one Cl on each dimer atom, changing the oxidant", "Core levels after adsorption of O2 on Si₀.₅Ge₀.₅(100), changing how the surface is ended"], "slab": "The slab was cut from the bulk crystal, with 7 atomic layers and an H-capped back. The lowest 2 layers and their H are held. Here its cell has 28 Si, 28 Ge, 16 H, 8 Cl and 2 O in all, on 1.22 nm², which makes 0.82 of the added species per nm². The alloy is one random arrangement, with each layer half Ge and every dimer Si–Ge, whereas Ge gathers at a real face.", "definition": "A binding energy is the energy that takes one electron out of that atom's core shell, with the other electrons relaxed and the nuclei held, as in the main line of an X-ray photoelectron spectrum (XPS). It counts from the clean face's vacuum level, with the substrate's own lines held where they are on the clean face, as spectra are aligned in practice. A measured spectrum counts from the sample's Fermi level, and so lies several eV lower, so it's the distances between the lines here, the substrate's included, that compare with one. A shift is this line less the other, so that a positive one is a higher binding energy. Its initial-state part is the change in the depth of the shell's Kohn–Sham level without a hole, and its final-state part is the rest, which is negative where the hole is better screened. Satellites, multiplets and vibrations are left out.", "method": "Plane-wave PAW DFT in VASP 6.6.1, in r²SCAN, HSE06 and PBEsol, all on that one structure, with a cutoff of 450 eV, real-space projectors, Gaussian smearing of 0.05 eV, a shifted 2×2 mesh, and the Coulomb kernel cut off across the vacuum. The PAW files are Si_GW, Ge_d, H, Cl_GW and O. Each energy is the difference of two self-consistent total energies, with and without the hole (ΔSCF). The hole is spherical and has no spin, and the rest of the core is frozen. The runs have no spin. The electron leaves the slab. Our own classical correction turns the thin slab, with a hole in every cell, into a thick solid with one hole. It treats the hole as a charge in a layered dielectric (after Komsa and Pasquarello, Phys. Rev. Lett. 110, 095505, 2013), whose permittivity is the slab's own answer to a field in r²SCAN. With a hole the bands' fillings are held, with few or no empty bands, so VASP's warnings of too few bands and of their order are expected. The energy is minimised until a step gains under 3 meV, or for at most 16 steps (twice, if those still gain over 30), in PBEsol from the ground state's orbitals, and then in each other functional from the last one's. That aims at the state which grows out of the ground state, though where the hole pulls an empty level down, electrons can drift into it. Ge's 3d shell is in the valence, so a hole in its 3p shell stands in for one in 3d. HSE06 took one point of that mesh, plus r²SCAN's change from there to the whole mesh. Charges are Bader's, from critic2, and count the hole's own. They're only a rough guide to a shift, since a hole makes its atom's basin swell, and the border between two atoms of one element moves easily. So a species' gain of Bader electrons overstates what the hole draws from the slab, most of all where its atom is bonded to the surface. A bond here is a distance within about 0.4 Å of the sum of two covalent radii.", "scale": "The calculation gives only differences, so each functional is made to match one measured line of each element, which no shift depends on: O 1s at 539.9 eV in H2O gas (as given by Ozaki et al., 2016); Si 2p3/2 at 107.1 eV in SiH4 gas (our estimate from the 107.3 eV that Ozaki et al., 2016 give for Si 2p, which we take for the doublet's centre); Ge 3d5/2 at 36.85 eV in GeH4 gas (our estimate from the unresolved doublet's 36.9 eV in Perry and Jolly, 1973, on a later calibration); Cl 2p3/2 at 207.39 eV in HCl gas (as given by Beach, 1985).", "known_errors": "Our lab check was on bare and ended faces of Si, Ge, diamond and SiC, small organic molecules on Si and Ge, and bare III–V faces. r²SCAN missed 31 measured shifts between two lines of one element in one sample by 0.12 eV on average, or 25% of their mean size (HSE06 by 0.12 eV and PBEsol by 0.14 eV), and by 0.6 at most, and had the right sign in 24 of the 25 of 0.2 eV or more. It missed 6 distances between lines of unlike elements by 0.17 eV on average, or 0.06% (HSE06 by 0.16 eV and PBEsol by 0.24 eV), and by 0.3 at most. In a change of those from one species or surface to another it missed by 0.23 eV, or 25% of the changes' mean size. That met our own marks. On the molecules by which we chose the PAW files, r²SCAN's shifts differed on average from those of all-electron PySCF, whose whole core relaxes, by 0.03 eV for O (2%; 8 molecules; 0.05 eV in the final-state part alone), 0.18 eV for Si (7%; 6 molecules; 0.11 eV in the final-state part alone), 0.04 eV for Ge (1%; 5 molecules; 0.10 eV in the final-state part alone) and 0.09 eV for Cl (3%; 7 molecules; 0.03 eV in the final-state part alone). In tests on a few insulators and semiconductors, a line moved by 0.03 eV on average and 0.16 at most with the holes twice as far apart, at the same coverage (21 holes, in PBEsol); by 0.03 eV on average and 0.10 at most with a thicker slab (9 holes, in PBEsol); by 0.01 eV on average and 0.08 at most with a finer k-mesh (15 holes, in PBEsol); by 0.03 eV on average and 0.13 at most with a cutoff of 600 eV and exact projectors (9 holes, in r²SCAN). Between our thin slabs of one compound, the distance of the substrate's own lines from each other varies by up to about 0.4 eV (0.7 in SrTiO₃). No shift of a surface species from a free molecule was checked against measurements, and such a one also has the error of the face's vacuum level. The lines are for this coverage, and include the field of the species in the other cells. In three PBEsol tests outside metals, a quarter of the coverage moved a line by 0.14 to 0.37 eV, or 14 to 27% of the species' change to the vacuum level. A line also depends on its structure: bonds 0.02 Å shorter moved one molecule's Hf 4f by 0.22 eV.", "substrate": {"about": "Its own lines are of a hole on one atom near the clean slab's middle, which is only 6 Å under its outermost atoms, moved by their initial-state shifts to the mean of that element's atoms there.", "binding_energy_eV": {"Si 2p3/2": {"r²SCAN": 105.31, "HSE06": 105.43, "PBEsol": 105.36}, "Ge 3d5/2": {"r²SCAN": 34.98, "HSE06": 35.11, "PBEsol": 34.96}}, "standard_deviation_of_those_atoms'_levels_in_r²SCAN_eV": {"Si": 0.14, "Ge": 0.1}, "electronic_permittivity_in_the_slab's_middle_in_r²SCAN": 12.9, "change_of_the_vacuum_level_from_the_clean_face's_in_r²SCAN_eV": -0.15}, "lines": [{"line": "O 1s", "atom": "O1", "which_is": "O in O2, bonded to O, and to Si of the surface", "atoms_like_it_with_itself": 1, "bond_lengths_ang": {"O": [1.51], "surface Si": [1.76]}, "height_over_the_clean_face's_outermost_heavy_atom_ang": -1.5, "doubt": "Its energy was slow to settle, probably as electrons drifted into a level that the hole pulls down. So every functional's value may include some or all of that transfer, and a measured line may be split, or lie higher. ", "binding_energy_eV": {"r²SCAN": 536.92, "HSE06": 537.23, "PBEsol": 536.9}, "shifts": [{"from": "free H2O's O bonded to 2 H", "eV": {"r²SCAN": -2.98, "HSE06": -2.67, "PBEsol": -3.0}, "initial-state_part_in_r²SCAN_eV": 2.49, "final-state_part_in_r²SCAN_eV": -5.47}], "in_r²SCAN": {"bader_charge_without_and_with_the_hole_e": [-0.78, -0.54], "species'_gain_of_bader_electrons_with_the_hole": 0.7, "correction_for_the_hole's_images_already_included_eV": 2.32}}, {"line": "O 1s", "atom": "O2", "which_is": "O in O2, bonded to O, and to Si of the surface", "atoms_like_it_with_itself": 1, "bond_lengths_ang": {"O": [1.51], "surface Si": [1.66]}, "height_over_the_clean_face's_outermost_heavy_atom_ang": -1.6, "doubt": "Its energy was slow to settle, probably as electrons drifted into a level that the hole pulls down. So every functional's value may include some or all of that transfer, and a measured line may be split, or lie higher. ", "binding_energy_eV": {"r²SCAN": 537.62, "HSE06": 537.88, "PBEsol": 537.58}, "shifts": [{"from": "free H2O's O bonded to 2 H", "eV": {"r²SCAN": -2.28, "HSE06": -2.02, "PBEsol": -2.32}, "initial-state_part_in_r²SCAN_eV": 2.98, "final-state_part_in_r²SCAN_eV": -5.26}], "in_r²SCAN": {"bader_charge_without_and_with_the_hole_e": [-0.88, -0.59], "species'_gain_of_bader_electrons_with_the_hole": 0.66, "correction_for_the_hole's_images_already_included_eV": 2.35}}, {"line": "Si 2p3/2", "atom": "Si3", "which_is": "surface Si bonded to Si and 2 Ge, and to O of the species", "atoms_like_it_with_itself": 1, "bond_lengths_ang": {"Si": [2.38], "Ge": [2.39, 2.42], "species O": [1.76]}, "height_over_the_clean_face's_outermost_heavy_atom_ang": -2.7, "binding_energy_eV": {"r²SCAN": 105.86, "HSE06": 106.03, "PBEsol": 105.84}, "shifts": [{"from": "the substrate's own line", "eV": {"r²SCAN": 0.55, "HSE06": 0.6, "PBEsol": 0.47}, "initial-state_part_in_r²SCAN_eV": 0.4, "final-state_part_in_r²SCAN_eV": 0.15}], "in_r²SCAN": {"bader_charge_without_and_with_the_hole_e": [1.04, 0.03], "correction_for_the_hole's_images_already_included_eV": 2.33}}, {"line": "Ge 3d5/2", "atom": "Ge4", "which_is": "surface Ge bonded to 2 Cl, Si and Ge", "atoms_like_it_with_itself": 1, "bond_lengths_ang": {"Cl": [2.13, 2.58], "Si": [2.41], "Ge": [2.43]}, "height_over_the_clean_face's_outermost_heavy_atom_ang": -2.1, "doubt": "Its energy was slow to settle, probably as electrons drifted into a level that the hole pulls down. So every functional's value may include some or all of that transfer, and a measured line may be split, or lie higher. ", "binding_energy_eV": {"r²SCAN": 36.52, "HSE06": 36.84, "PBEsol": 36.37}, "shifts": [{"from": "the substrate's own line", "eV": {"r²SCAN": 1.54, "HSE06": 1.73, "PBEsol": 1.41}, "initial-state_part_in_r²SCAN_eV": 1.5, "final-state_part_in_r²SCAN_eV": 0.04}], "in_r²SCAN": {"bader_charge_without_and_with_the_hole_e": [0.59, 0.34], "correction_for_the_hole's_images_already_included_eV": 2.32}}, {"line": "Cl 2p3/2", "atom": "Cl5", "which_is": "surface Cl bonded to Si and Ge", "atoms_like_it_with_itself": 1, "bond_lengths_ang": {"Si": [2.19], "Ge": [2.58]}, "height_over_the_clean_face's_outermost_heavy_atom_ang": -0.8, "binding_energy_eV": {"r²SCAN": 205.61, "HSE06": 205.68, "PBEsol": 205.42}, "in_r²SCAN": {"bader_charge_without_and_with_the_hole_e": [-0.66, -0.03], "correction_for_the_hole's_images_already_included_eV": 2.43}}, {"line": "Si 2p3/2", "atom": "Si6", "which_is": "surface Si bonded to Cl, Ge and Si, and to O of the species", "atoms_like_it_with_itself": 1, "bond_lengths_ang": {"Cl": [2.19], "Ge": [2.33], "Si": [2.35], "species O": [1.66]}, "height_over_the_clean_face's_outermost_heavy_atom_ang": -2.3, "binding_energy_eV": {"r²SCAN": 106.94, "HSE06": 107.13, "PBEsol": 106.78}, "shifts": [{"from": "the substrate's own line", "eV": {"r²SCAN": 1.63, "HSE06": 1.7, "PBEsol": 1.42}, "initial-state_part_in_r²SCAN_eV": 1.13, "final-state_part_in_r²SCAN_eV": 0.5}], "in_r²SCAN": {"bader_charge_without_and_with_the_hole_e": [1.33, 0.7], "correction_for_the_hole's_images_already_included_eV": 2.34}}], "agreement_of_the_functionals": {"shifts_whose_sign_they_agree_on": 5, "shifts_whose_sign_they_disagree_on": 0, "their_mean_span": "0.27 eV, or 15% of the shifts' mean size"}, "clean_face's_top_atoms'_binding_energies_in_r²SCAN_eV": ["Cl bonded to Ge, 0.1 Å deep: 204.16", "Si bonded to Cl and 3 Ge, 2.0 Å deep: 106.12", "Ge bonded to Cl, 2 Ge and Si, 2.0 Å deep: 35.53", "Cl bonded to Si, 0.1 Å deep: 204.76", "Si bonded to Cl, Si and 2 Ge, 2.1 Å deep: 106.08", "Ge bonded to Cl, 2 Si and Ge, 2.1 Å deep: 35.53", "Ge bonded to Cl and 3 Si, 2.1 Å deep: 35.52", "Si bonded to Cl, 2 Si and Ge, 2.1 Å deep: 106.07"], "structure": {"about": "In Å, with z along the outward normal. The atoms with lines are numbered, and the rest of the species and the slab's nearest atoms follow.", "cell_ang": [[11.067, 0.0, 0.0], [0.0, 11.067, 0.0], [0.0, 0.0, 22.0]], "atoms": ["O1 0.00 0.00 0.00", "O2 -1.35 -0.66 -0.09", "Si3 1.07 -0.79 -1.15", "Ge4 -5.34 2.90 -0.62", "Cl5 -3.71 1.41 0.72", "Si6 -2.51 0.33 -0.75", "Cl -6.11 3.72 1.19", "Ge -1.29 1.88 -1.98", "Si -4.09 -1.02 -1.85", "Si 3.25 -0.13 -0.47", "Ge 0.54 -3.03 -0.50", "Si -6.86 1.53 -1.88", "Ge 0.19 0.31 -3.11", "Ge -3.97 4.51 -1.82", "Ge 2.66 -2.18 -3.09", "Cl -0.05 -2.97 1.59", "Cl 0.00 3.08 1.46"]}, "run_times": ["the ground state of a slab in VASP, in PBEsol and then r²SCAN, with its answer to a field (82 atoms): 1,079 s on 16 vCPUs (AMD EPYC).", "the ground state of a slab in VASP, in PBEsol and then r²SCAN and then HSE06 (82 atoms): 1,282 s on 16 vCPUs (AMD EPYC).", "a core hole of a slab in VASP, in PBEsol and then r²SCAN, 6 runs (82 atoms): 349 to 696 s each on 16 vCPUs (AMD EPYC, Intel Xeon).", "a core hole of a slab in VASP, in PBEsol and then r²SCAN and then HSE06, 6 runs (82 atoms): 872 to 1,690 s each on 16 vCPUs (AMD EPYC, Intel Xeon)."]}